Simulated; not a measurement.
{"step": "CH3OH* → CH2OH* + H*", "covered_by": "hfac*, 3 in the cell, or 1.7 a nm²", "abbreviations": {"hfac": "hexafluoroacetylacetonate, C5HO2F6"}, "face": "Rh(211)", "about": "Part of a network of reactions for the thermal atomic layer deposition of Rh on itself. The slab was cut from the crystal at rev-vdW-DF2's lattice (a = 3.811 Å), and is 8.4 Å thick, with its lowest 50% of atoms held. It has (111) terraces three atoms wide, between (100) steps. In rev-vdW-DF2's tests of this slab with Cl, CO and an adatom, a finer k-mesh than the energies' moved an energy of adsorption by up to 0.02 eV (1.3%), a wider cell (where the site was the same) by 0.006 eV (0.4%), and more held layers by 0.03 eV (1.7%), where the percentages are of those energies' mean size. The clean slab has no moment in rev-vdW-DF2, but r²SCAN+rVV10 has a magnetic state that is 2 meV an atom lower, which isn't used.", "method": "Plane-wave PAW DFT in our DFT code. rev-vdW-DF2 made the structures and vibrations, from starts that learned potentials proposed, and r²SCAN+rVV10, optB88-vdW and RPBE are single points on those structures. optB88-vdW is close kin to rev-vdW-DF2, so their agreement shows little. RPBE has no dispersion, so it binds large fragments too weakly, to the slab and to each other. A star marks what is adsorbed. Energies are electronic, with no zero-point energy unless they say so. PET-MAD ran with D3 dispersion. The slab is Rh120, with its lowest 60 atoms held, in a cell of 1.78 nm² by 27.5 Å, with a dipole correction. Its k-mesh is 2×2 shifted for structures and 2×2 shifted for energies, which are extrapolated from a Gaussian smearing of 0.2 eV. Each energy had a search for lower electronic states. rev-vdW-DF2's also tested for a magnet, and the other methods have spin only where it found one. In a bond or a structure the slab's atoms are marked (s) and the layer's (l), and z is from the slab's highest atom under the layer alone. Atoms count as bonded within 1.22 times the sum of their covalent radii plus 0.1 Å, and hollows of different stacking aren't told apart. Wavenumbers are with the slab held still, so by the reduced mass the stretch of a bond to one of its atoms is too low, by up to about half where that atom is much the lighter. The layer is held still too, so the stretch of a heavy atom's bond to one of its light atoms can be several times too low. The layer's copies are spectators, and whatever the equation names is added to them. Every structure has that same count, which stay whole on the slab but are arranged anew, and its energy is taken against the layer alone, as its own search arranged it, which needn't be the lowest way. What is added can squeeze the spectators into the rest of a small cell, which can cost more than on a wide face at this coverage. Only a metal atom that is added, bare or in a complex, may bond to spectators, and not if one of its ligands is their like. Any other bond to one counts as another species, and so as another step. Whether such a layer would form, or last at a process's temperature, isn't tested here. Each reactant and product is at its lowest found, in a cell of its own with the whole layer.", "the_layer_alone_in_rev-vdW-DF2": {"copies_by_their_bonds": {"C to 1 Rh (×2); O to 1 Rh (×2)": 3}}, "search": "The learned potential PET-MAD began 18 scans and 40 guesses with the bonds half made, tried tops in 64 further arrangements of the spectators, and refined the lowest. DFT tried 1 of its lowest paths, and a lower one may exist. Moves between sites, of the spectators too, are taken to be faster than the step.", "known_errors": ["Against 15 barriers of small molecules on Ru, Rh, Ir and NiAl, derived from measurements (three are those of functionals that match molecular beams, one of them RPBE), the mean absolute error was 0.41 eV (46% of the mean size) in rev-vdW-DF2, 0.50 (55%) in r²SCAN+rVV10, 0.35 (39%) in optB88-vdW and 0.16 (18%) in RPBE. On average rev-vdW-DF2 put the 7 from the gas 0.56 eV (77%) too low, the 5 splittings on the surface 0.29 eV (31%) too low and the 3 recombinations 0.28 eV (22%) too high. In rev-vdW-DF2, 29 differences between them of over 0.2 eV (0.87 on average) were 58% off, and 86% had the right sign. So rev-vdW-DF2 missed our pass mark (0.2 eV and 25%, with differences under 50% off and 85% right in sign). RPBE met it. Trends between faces are barely tested. No measured case had a halogen, a precursor or a large ligand, or was on Mo or a silicide.", "That check is of clean faces. Among spectators only two values were checked, water's binding among O on Ru and CO's barrier to burning among O on Rh (with 0.44 of a layer, against the measured 0.5), and the mean absolute error was 0.18 eV (20% of the mean size) in rev-vdW-DF2, 0.33 (37%) in r²SCAN+rVV10, 0.18 (21%) in optB88-vdW and 0.27 (30%) in RPBE. These are too few for a pass.", "A lower arrangement may exist. A fragment that is no step's reactant has seldom had such a start.", "Of 161 random states and tops on covered faces, a search twice as long from another seed found one lower by over 0.1 eV for 29 (18%), by 1.12 eV at most, and only a higher one for 25. It found one for 1 of the 2 that had none.", "In 14 random cases with no spin in the narrower cells, VASP's r²SCAN+rVV10 gave the saddles' heights over their two ends within 0.008 eV of this program's on average (1.0% of their mean size), and 0.04 eV at worst."], "outcome": "The top is a saddle that was converged on DFT's forces, with a negative curvature along its mode. DFT relaxations from its two sides gave the structures before and after it. Those could stop at 0.05 eV/Å, so either may be a shelf and no true minimum.", "top_above_the_reactants_eV": {"covered": {"rev-vdW-DF2": 0.56, "r²SCAN+rVV10": 0.48, "optB88-vdW": 0.73, "RPBE": 1.29, "range": "0.81 eV, 106% of their mean size (0.25 eV without RPBE)"}, "clean": {"rev-vdW-DF2": 0.46, "r²SCAN+rVV10": 0.42, "optB88-vdW": 0.57, "RPBE": 0.68}}, "top_above_the_free_molecule_eV": {"covered": {"rev-vdW-DF2": -0.65, "r²SCAN+rVV10": -0.91, "optB88-vdW": -0.58, "RPBE": 0.81, "range": "1.72 eV, 233% of their mean size (0.33 eV without RPBE)", "signs": "differ, but only by RPBE's"}, "clean": {"rev-vdW-DF2": -0.36, "r²SCAN+rVV10": -0.57, "optB88-vdW": -0.28, "RPBE": 0.48}}, "top_above_the_products_eV": {"covered": {"rev-vdW-DF2": 0.64, "r²SCAN+rVV10": 0.6, "optB88-vdW": 0.71, "RPBE": 1.26, "range": "0.66 eV, 82% of their mean size (0.11 eV without RPBE)"}, "clean": {"rev-vdW-DF2": 0.81, "r²SCAN+rVV10": 0.86, "optB88-vdW": 0.85, "RPBE": 0.84}}, "reaction_energy_eV": {"covered": {"rev-vdW-DF2": -0.08, "r²SCAN+rVV10": -0.12, "optB88-vdW": 0.01, "RPBE": 0.03, "range": "0.15 eV, of values near zero (0.13 eV without RPBE)", "signs": "too near zero to tell"}, "clean": {"rev-vdW-DF2": -0.35, "r²SCAN+rVV10": -0.45, "optB88-vdW": -0.28, "RPBE": -0.16}}, "rise_of_the_top_from_the_clean_face_eV": {"rev-vdW-DF2": -0.29, "r²SCAN+rVV10": -0.34, "optB88-vdW": -0.3, "RPBE": 0.34, "range": "0.68 eV, 214% of their mean size (0.05 eV without RPBE)", "signs": "differ, but only by RPBE's"}, "rates": {"about": "By transition-state theory, at kT/h over the highest in free energy of the top and the two sides, with no tunnelling, diffusion or count of equivalent paths. Where two fragments meet, a constant is per site, and is to be multiplied by both coverages. The adsorbate's atoms vibrate harmonically on a rigid slab, with imaginary modes and those under 50 cm⁻¹ raised to that, which understates the entropy of what is loosely bound. They leave out the layer's own vibrations and the entropy of its arrangements.", "°C": [200, 300, 400], "forward": {"rev-vdW-DF2_zero_point_change_to_the_top_eV": -0.19, "rev-vdW-DF2_prefactor_over_the_top_at_300_°C_per_s": "4.6e+11", "log10_rate_constant_per_s": {"rev-vdW-DF2": [7.7, 8.4, 8.9], "r²SCAN+rVV10": [8.6, 9.1, 9.5], "optB88-vdW": [6.0, 7.0, 7.7], "RPBE": [0.0, 2.0, 3.5], "range": [8.6, 7.1, 6.0], "range_without_RPBE": [2.6, 2.1, 1.8]}}, "backward": {"rev-vdW-DF2_zero_point_change_to_the_top_eV": -0.03, "rev-vdW-DF2_prefactor_over_the_top_at_300_°C_per_s": "2.1e+12", "log10_rate_constant_per_s": {"rev-vdW-DF2": [5.8, 6.9, 7.7], "r²SCAN+rVV10": [6.3, 7.3, 8.1], "optB88-vdW": [5.1, 6.3, 7.2], "RPBE": [-0.7, 1.5, 3.1], "range": [7.0, 5.8, 5.0], "range_without_RPBE": [1.2, 1.0, 0.9]}}, "from_the_gas": {"about": "Of an ideal gas that is trapped at every collision, and then either leaves or takes this step, on 15 sites a nm². It assumes a free way to where the path begins, which may be a ready hole in the layer, so the real chance may be orders of magnitude lower.", "collisions_per_site_and_s_at_10_Pa": [14000.0, 13000.0, 12000.0], "log10_chance_per_collision_if_the_way_in_is_free": {"rev-vdW-DF2": [0.0, 0.0, 0.0], "r²SCAN+rVV10": [0.0, 0.0, 0.0], "optB88-vdW": [0.0, 0.0, -0.1], "RPBE": [-12.4, -11.0, -10.0], "range": [12.4, 11.0, 10.0], "range_without_RPBE": [0.0, 0.0, 0.1]}}}, "in_rev-vdW-DF2": {"apart": {"CH3OH*": "O to 1 Rh", "CH2OH*": "C to 1 Rh; O to 1 Rh", "H*": "H to 2 Rh"}, "along_the_path": {"before": {"eV_against_the_top_on_the_structures_mesh": -0.36, "parting_C1–H2_Å": 1.12, "bonded": "O to 1 Rh"}, "top": {"eV_against_the_top_on_the_structures_mesh": 0.0, "parting_C1–H2_Å": 1.45, "bonded": "C to 1 Rh; H to 1 Rh; O to 1 Rh"}, "after": {"eV_against_the_top_on_the_structures_mesh": -0.56, "parting_C1–H2_Å": 2.46, "bonded": "C to 1 Rh; H to 2 Rh; O to 1 Rh"}}, "at_the_top": {"bonds_to_the_slab_Å": {"C1–Rh(s)": [2.19], "H2–Rh(s)": [1.72], "O5–Rh(s)": [2.19]}, "own_bonds_Å": {"C1–H3": 1.11, "C1–H4": 1.1, "C1–O5": 1.4, "O5–H6": 1.05}, "bader_charge_e": 0.15, "bader_charges_e": {"C1": 0.38, "H2": 0.01, "H3": 0.09, "H4": 0.1, "O5": -1.05, "H6": 0.62}, "work_function_eV": {"the_layer_alone": 5.8, "with_it": 5.78}, "wavenumbers_cm-1": "825i 159 170 251 331 409 687 796 997 1065 1101 1175 1383 1470 1587 2260 2908 3015", "to_the_nearest_spectators_Å": ["H6–O(l) 1.50", "H4–F(l) 2.38", "H3–O(l) 3.22"], "structure_Å": "C1 0.00 0.00 1.70; H2 0.57 -0.47 0.45; H3 -0.83 -0.48 2.25; H4 0.96 -0.27 2.17; O5 -0.17 1.39 1.62; H6 0.79 1.77 1.44; Rh(s) -1.05 -0.77 -0.06; Rh(s) -1.49 1.88 -0.04; O(l) 2.26 1.97 1.19; F(l) 2.74 -1.64 2.97; O(l) -0.84 -3.69 1.97"}}, "notes": ["Some of the clean face's values are from a cell of another width."], "doubts": ["The barrier to getting through the layer from the gas has no estimate here, and may be what limits this step."], "run_times": ["a search for a fragment's layers with the learned potential PET-MAD (218 atoms): 7,872 s on 16 vCPUs (AMD EPYC).", "anneals by molecular dynamics, and relaxations with a learned potential, and not DFT (162 atoms): 142 s on one shared H100.", "relaxations with a learned potential, and not DFT (162 atoms): 3 s on one shared H100.", "rev-vdW-DF2 relaxation of a slab in our DFT code, 5 runs (162 atoms): 321 to 812 s each on 16 vCPUs (AMD EPYC, Intel Xeon).", "rev-vdW-DF2 single point on a slab in our DFT code, with a search for lower electronic states, 3 runs (162 to 168 atoms): 86 to 798 s each on 16 vCPUs (AMD EPYC).", "a search for a fragment's poses with the learned potential PET-MAD (126 atoms): 472 s on 16 vCPUs (AMD EPYC).", "a search for a step's saddles with the learned potential PET-MAD, 2 runs (126 to 168 atoms): 1,304 to 2,672 s each on 16 vCPUs (AMD EPYC, Intel Xeon).", "a search for a fragment's poses among spectators with the learned potential PET-MAD (168 atoms): 937 s on 16 vCPUs (AMD EPYC).", "rev-vdW-DF2 search for a saddle and its ends in our DFT code, with the learned potential PET-MAD choosing the steps (168 atoms): 2,806 s on 16 vCPUs (Intel Xeon).", "r²SCAN+rVV10 single point on a slab in our DFT code, with a search for lower electronic states, 2 runs (162 to 168 atoms): 467 to 538 s each on 16 vCPUs (AMD EPYC).", "optB88-vdW single point on a slab in our DFT code, with a search for lower electronic states, 2 runs (162 to 168 atoms): 122 to 151 s each on 16 vCPUs (AMD EPYC).", "RPBE single point on a slab in our DFT code, with a search for lower electronic states, 2 runs (162 to 168 atoms): 92 to 202 s each on 16 vCPUs (AMD EPYC, Intel Xeon).", "rev-vdW-DF2 force constants of an adsorbate by finite differences in our DFT code (168 atoms): 2,152 s on 16 vCPUs (AMD EPYC)."]}